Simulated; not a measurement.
{"formula": "LuRe2", "space_group": "P6_3/mmc", "property": "phonon spectrum", "method": {"name": "harmonic phonons by finite displacements in r²SCAN", "program": "The DFT code for the forces and phonopy 4.13 for the interpolation, with our own scripts for the force constants and sums", "known_error": "In our tests on crystals that r²SCAN makes metals without moments, the entropy at 298 K was typically 2% from the measured one and at worst 13% too low (13 crystals), the highest optical frequency at Γ, without any longitudinal shift, typically 4% and at worst 14% (14), and the zone's boundary wasn't tested."}, "notes": ["The force constants are from frozen waves at 4 distinct wavevectors, on a superlattice that is at least 10 Å across.", "The electrons are smeared by 0.15 eV, which weakens any anomaly that comes from the Fermi surface.", "The sums over the modes are given whether or not the crystal survives to each temperature, and leave out anharmonicity, thermal expansion and the electrons' part.", "The k-points can move a metal's low modes far: in our tests a denser mesh raised one by half in one metal, and made a large imaginary one real in another.", "An instability that the Fermi surface causes between the calculated wavevectors could be missed, as could a weak one to a uniform strain.", "The Debye temperature is that of a Debye spectrum with the same mean frequency, and can lie far from the usual one, which rests on the sound waves.", "The dispersion's lines are in the reciprocal axes of the conventional cell, and run from Γ up to the wave that doubles the primitive cell. A point with * is interpolated, which is least sure for the lowest branches, and can make a real mode imaginary.", "The values leave out spin–orbit coupling."], "values": {"has_imaginary_modes": false, "highest_frequency_cm-1": 233, "optical_frequencies_at_gamma_cm-1": [76, 76, 82, 82, 93, 115, 115, 118, 125, 125, 125, 126, 126, 138, 139, 140, 140, 143, 143, 143, 144, 150, 151, 151, 160, 160, 164, 164, 165, 165, 184, 223, 233], "frequencies_at_zone_boundary_cm-1": {"A": [38, 38, 38, 38, 84, 84, 107, 107, 107, 107, 120, 120, 128, 128, 128, 128, 133, 133, 143, 143, 143, 143, 146, 146, 154, 154, 154, 154, 165, 165, 165, 165, 170, 170, 228, 228], "M": [67, 73, 76, 76, 77, 100, 103, 106, 109, 110, 112, 112, 114, 114, 116, 121, 124, 129, 132, 133, 138, 141, 143, 143, 145, 145, 148, 150, 154, 165, 168, 170, 174, 178, 193, 208], "L": [80, 80, 86, 86, 86, 86, 91, 91, 114, 114, 115, 115, 116, 116, 123, 123, 127, 127, 134, 134, 138, 138, 143, 143, 144, 144, 152, 152, 155, 155, 169, 169, 175, 175, 202, 202]}, "dispersion_cm-1": {"(ζ, 0, 0)": {"ζ = 0": [0, 0, 0, 76, 76, 82, 82, 93, 115, 115, 118, 125, 125, 125, 126, 126, 138, 139, 140, 140, 143, 143, 143, 144, 150, 151, 151, 160, 160, 164, 164, 165, 165, 184, 223, 233], "ζ = 1/4*": [36, 37, 73, 76, 84, 88, 90, 102, 104, 107, 116, 119, 120, 124, 125, 130, 131, 132, 132, 135, 140, 141, 143, 146, 147, 147, 148, 152, 160, 163, 165, 166, 171, 181, 210, 223], "ζ = 1/2": [67, 73, 76, 76, 77, 100, 103, 106, 109, 110, 112, 112, 114, 114, 116, 121, 124, 129, 132, 133, 138, 141, 143, 143, 145, 145, 148, 150, 154, 165, 168, 170, 174, 178, 193, 208]}, "(ζ, ζ, 0)": {"ζ = 0": [0, 0, 0, 76, 76, 82, 82, 93, 115, 115, 118, 125, 125, 125, 126, 126, 138, 139, 140, 140, 143, 143, 143, 144, 150, 151, 151, 160, 160, 164, 164, 165, 165, 184, 223, 233], "ζ = 1/3*": [78, 78, 78, 86, 86, 87, 90, 101, 101, 106, 106, 107, 111, 116, 116, 123, 127, 127, 137, 137, 138, 143, 143, 148, 152, 152, 155, 155, 157, 157, 160, 171, 177, 178, 178, 201], "ζ = 1/2": [67, 73, 76, 76, 77, 100, 103, 106, 109, 110, 112, 112, 114, 114, 116, 121, 124, 129, 132, 133, 138, 141, 143, 143, 145, 145, 148, 150, 154, 165, 168, 170, 174, 178, 193, 208]}, "(0, 0, ζ)": {"ζ = 0": [0, 0, 0, 76, 76, 82, 82, 93, 115, 115, 118, 125, 125, 125, 126, 126, 138, 139, 140, 140, 143, 143, 143, 144, 150, 151, 151, 160, 160, 164, 164, 165, 165, 184, 223, 233], "ζ = 1/4*": [18, 18, 45, 59, 59, 96, 96, 106, 113, 113, 117, 123, 124, 125, 125, 130, 130, 136, 136, 138, 144, 145, 145, 149, 153, 153, 157, 157, 157, 165, 165, 165, 165, 180, 224, 232], "ζ = 1/2": [38, 38, 38, 38, 84, 84, 107, 107, 107, 107, 120, 120, 128, 128, 128, 128, 133, 133, 143, 143, 143, 143, 146, 146, 154, 154, 154, 154, 165, 165, 165, 165, 170, 170, 228, 228]}}, "density_of_states": {"bin_width_cm-1": 20, "percent_of_modes": [0, 1, 2, 6, 9, 19, 22, 20, 15, 2, 3, 1]}, "mean_frequency_cm-1": 130, "mean_frequency_by_element_cm-1": {"Lu": 120, "Re": 135}, "debye_temperature_of_the_mean_frequency_K": 250, "widest_gap_cm-1": 0, "zero_point_energy_meV_per_atom": 24.2, "vibrational_free_energy_meV_per_atom": {"50 K": 24, "100 K": 19, "200 K": -4, "298 K": -38, "600 K": -187, "1000 K": -445}, "vibrational_entropy_J_per_K_mol_atoms": {"50 K": 4.1, "100 K": 14.0, "200 K": 28.7, "298 K": 38.2, "600 K": 55.3, "1000 K": 68.0}, "isochoric_heat_capacity_J_per_K_mol_atoms": {"50 K": 9.3, "100 K": 18.6, "200 K": 23.1, "298 K": 24.1, "600 K": 24.7, "1000 K": 24.9}, "isochoric_specific_heat_at_298_K_J_per_g_K": 0.132, "mean_on_site_force_constant_N_per_m": {"Lu": 159, "Re": 216}, "rms_displacement_along_one_axis_at_298_K_Å": {"Lu": 0.065, "Re": 0.06}, "rms_displacement_along_one_axis_at_0_K_Å": {"Lu": 0.03, "Re": 0.028}, "rms_displacement_by_axis_at_298_K_Å": {"Lu": {"c": 0.063, "perpendicular to c": 0.065}, "Re": {"c": 0.059, "perpendicular to c": 0.06}}}, "structure": {"cell": {"a": 5.34, "c": 8.701}, "sites": [["Lu", "4f", "1/3", "2/3", 0.0621], ["Re", "2a", 0, 0, 0], ["Re", "6h", 0.8288, 0.6576, 0.25]], "relaxed_in": "r²SCAN", "starting_structure": "a calculated one from the Materials Project"}, "ground_state": {"method": "r²SCAN", "program": "dft", "energy_above_hull_meV_per_atom": 0, "magnetic_order": "none"}, "notes_on_the_results": {"notes": ["The zone's boundary is listed only where a wave doubles the cell. The softest mode there has 64% of its kinetic energy on Re and 36% on Lu, and moves the atoms mostly perpendicular to c.", "The spectrum has no gap wider than 6 cm⁻¹."]}, "run_times": {"this_property": ["r²SCAN single point (12 atoms, 600 k-points): 65 s on 4 vCPUs (Intel Xeon).", "r²SCAN single point, 22 runs: from 77 s (12 atoms, 600 k-points) to 5.0 min (24 atoms, 300 k-points) on 16 vCPUs (Intel Xeon), summing to 72 min.", "phonopy, phonon spectrum and thermal properties from given force constants (12 atoms): 1 s on 4 vCPUs (AMD EPYC).", "phonopy, phonon density of states from given force constants (12 atoms): 1 s on 4 vCPUs (AMD EPYC).", "phonopy, phonon dispersion from given force constants (12 atoms): 1 s on 4 vCPUs (AMD EPYC).", "Together these used 19 vCPU-hours."]}}